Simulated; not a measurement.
{"formula": "Ti2VRh", "space_group": "P4/mmm", "property": "magnetic moments under pressure", "method": {"name": "r²SCAN, from cells of slightly less and more volume with the shape and atoms relaxed, at 0 K", "program": "dft", "known_error": "In our tests of r²SCAN on three strongly magnetic metals, the net moment's fall with pressure was within 12% of the measured one in two of them, but three times too small in YFe₂, and in 29 crystals whose d ln m/d ln V was 1 or more, another meta-GGA found no magnetic order in half, and typically differed by a factor of two in the rest."}, "notes": ["The remaining notes are on the crystal's structure and ground state.", "r²SCAN can give a metal moments that are too large, or that the real one lacks, and can choose the wrong order."], "values": {"log_moment_slope_with_log_volume": 2.96, "hydrostatic_bulk_modulus_GPa": 157}, "structure": {"cell": {"a": 3.076, "c": 6.338}, "sites": [["Ti", "2g", 0, 0, 0.2531], ["V", "1c", 0.5, 0.5, 0], ["Rh", "1d", 0.5, 0.5, 0.5]], "relaxed_in": "r²SCAN", "starting_structure": "a calculated one from the Alexandria database"}, "ground_state": {"method": "r²SCAN", "program": "dft", "energy_above_hull_meV_per_atom": 6, "magnetic_order": "antiferromagnetic"}, "notes_on_the_results": {"notes": ["With 2% less and more volume (steps of 0.02 in ln V), and the shape and atoms relaxed, in the same magnetic order, the pressure changes by +3.27 and −3.00 GPa, which is a bulk modulus of 157 GPa. Each 1% of volume changes a by 0.37% and c by 0.26%.", "The integral of the spin density's size, which is 0.54 μB per atom, changes by −5.99% when squeezed and by +5.86% when stretched, so d ln m/d ln V is 2.96."]}, "run_times": {"this_property": ["r²SCAN relaxation in a fixed cell, 5 runs (8 atoms, 720 k-points, spin-polarised): from 8 s (1 step) to 27 s (3 steps) on 16 vCPUs, summing to 95 s."]}}